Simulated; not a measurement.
{"formula": "Hf3Cu2", "space_group": "I4/mmm", "property": "relaxed structure and formation energy", "method": {"name": "r²SCAN", "program": "dft", "known_error": "On alloys and other crystals with few anions or none in our tests, it missed measured formation enthalpies by 0.05 eV per atom and volumes by 1.5% on average. Its competing phases and elements may have used any of our builds. Put on one zero, their energies agreed within 0.13 meV per atom in nine of ten, but about one magnetic run in fifty ended in another state."}, "notes": ["A learned potential took the relaxation's first steps, and DFT finished it. No distortion of lower symmetry was looked for, except any that an order of spins or orbitals brings, so the crystal may be unstable against one.", "The values with spin–orbit coupling rest on a further run, with no atom moved. All the others leave it out.", "The hull is built from a list of measured and predicted phases of these elements, in the same method. Most of those were relaxed by a learned potential and then loosely by DFT, which in a few left the potential's cell as it was.", "In our tests the cohesive energies of 22 transition metals missed by 0.4 eV per atom on average, and a compound carries its elements' errors in proportion.", "The states at the Fermi level are averaged over about 0.1 eV.", "A label such as Hf1 counts that element's sites, in the structure's order.", "The formation energy is relative to hcp Hf and fcc Cu.", "Our list of phases has no other structure of this formula, so none was compared."], "values": {"formation_energy_eV_per_atom": -0.09, "energy_above_hull_meV_per_atom": 73, "cohesive_energy_eV_per_atom": 5.47, "band_gap_eV": 0.0, "states_at_fermi_level_per_eV_per_atom": 0.66, "unenhanced_sommerfeld_coefficient_mJ_per_K2_per_mol_of_atoms": 1.55, "density_g_per_cm3": 12.37, "volume_Å3_per_atom": 17.79, "magnetic_order": "none", "formation_energy_with_spin_orbit_eV_per_atom": -0.092, "band_gap_with_spin_orbit_eV": 0.0, "states_at_fermi_level_with_spin_orbit_per_eV_per_atom": 0.66, "dimensions_of_bonding": 3, "is_polar": false, "nearest_neighbours_Å": {"Cu–Cu": 2.59, "Hf–Cu": 2.76, "Hf–Hf": 3.11}, "neighbours": {"Hf1": "12 Hf (8 at 3.11 and 4 at 3.23 Å)", "Hf2": "5 Cu (4 at 2.76 and 1 at 2.77 Å) and 8 Hf (4 at 3.11 and 4 at 3.23 Å)", "Cu": "4 Cu at 2.59 Å and 5 Hf (4 at 2.76 and 1 at 2.77 Å)"}, "lowest_mixture_of_other_formulas": [{"formula": "Hf2Cu", "space_group": "I4/mmm", "share_of_atoms": 0.739, "formation_energy_eV_per_atom": -0.153, "structure_is_from": "the Materials Project"}, {"formula": "Hf7Cu10", "space_group": "Cmce", "share_of_atoms": 0.262, "formation_energy_eV_per_atom": -0.19, "structure_is_from": "the Materials Project"}], "energy_above_that_mixture_meV_per_atom": 73}, "structure": {"cell": {"a": 3.228, "c": 17.074}, "sites": [["Hf", "2a", 0, 0, 0], ["Hf", "4e", 0, 0, 0.3766], ["Cu", "4e", 0, 0, 0.2143]], "relaxed_in": "r²SCAN", "before_relaxation": {"source": "a calculated one from the Alexandria database", "space_group": "I4/mmm", "cell": {"a": 3.242, "c": 17.192}, "sites": [["Hf", "2a", 0, 0, 0], ["Hf", "4e", 0, 0, 0.3774], ["Cu", "4e", 0, 0, 0.2136]]}}, "notes_on_the_results": {"notes": ["No lower state came from starting with parallel or opposed spins."]}, "run_times": {"relaxation_and_ground_state": ["The learned potential PET-MAD, first guess at the structure, which DFT may not use (5 atoms): 14 s on 4 vCPUs (AMD EPYC).", "r²SCAN single point, 11 runs: from 6 s (5 atoms, 100 k-points, spin-polarised) to 49 s (10 atoms, 200 k-points, spin-polarised, light settings) on 4 vCPUs, summing to 3.5 min.", "r²SCAN relaxation (5 atoms, 512 k-points, 5 steps): 21 s on 4 vCPUs (Intel Xeon).", "r²SCAN single point with band energies (5 atoms, 576 k-points, bands at 218 k-points): 26 s on 4 vCPUs (Intel Xeon).", "r²SCAN single point with density of states (5 atoms, 243 k-points, 1,944-point k-mesh for the density of states): 20 s on 4 vCPUs (Intel Xeon).", "r²SCAN+SOC single point with density of states (5 atoms, 243 k-points, 1,944-point k-mesh for the density of states): 16 s on 16 vCPUs (Intel Xeon).", "Together these used 24 vCPU-minutes."]}}